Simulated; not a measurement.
{"formula": "YAg8Zn4", "space_group": "I4/mmm", "property": "orbital make-up of the electronic states", "method": {"name": "r²SCAN, with Löwdin's projections of the states", "program": "our DFT code", "known_error": "In our tests on 61 crystals, our DFT code and VASP agreed within 0.05 eV on a centre and 1 point on a share nine times in ten, but another choice of orbitals often changes a share by 10 to 60% of itself, and typically moves a centre by 0.1 eV, or by 0.3 for an early metal's d and 0.7 for a metal's p."}, "notes": ["Our DFT code projects the states on free atoms' orbitals, made orthogonal by Löwdin's method, and our own script averages over energy, so counts and shares are approximate.", "A shell's centre is the mean energy of the middle 80% of its filled states, over all its element's atoms, and its marks are the means around their 10% and 90% points. Its count includes its share of the bonds, so a formally empty shell has one too.", "In our tests against measurement (in arXiv:1505.05245 and arXiv:2007.11150), r²SCAN put the d states of Zn and Cd 1.6 to 3.2 eV too high.", "Energies are from the Fermi level, and states are counted down to −12 eV, or −17 for Y 4d and Zn 3d. A shell may have gaps between its marks, so its centre is a mean and needn't be a level. Weight in a distant band can pull a mark far out, and the centre too.", "Densities of states are of both spins, and are converged to about 5%, except beside narrow peaks and in dips. Those at the Fermi level are averaged over about 0.1 eV, so beside a steep edge they take in its tail.", "The d shell of Y is wide enough to take in part of the neighbours' states, so its weight in the filled states and at the Fermi level can be too high."], "caution": "Some of these results are doubtful; see the notes after them.", "values": {"filled_shells": {"Y 4d": {"electrons_per_atom": 2.2, "centre_eV": -2.3, "lower_mark_eV": -6.3, "upper_mark_eV": -0.2}, "Ag 4d": {"electrons_per_atom": 9.9, "centre_eV": -5.11, "lower_mark_eV": -6.3, "upper_mark_eV": -4.0}, "Zn 3d": {"electrons_per_atom": 10.0, "centre_eV": -7.69, "lower_mark_eV": -8.1, "upper_mark_eV": -6.8}}, "states_at_the_fermi_level_per_eV_per_atom": 0.35, "mean_states_per_eV_per_atom_in_ranges_from_the_fermi_level": {"−1.5 to 0 eV": 0.31, "−0.3 to 0 eV": 0.34, "0 to 0.3 eV": 0.39, "0 to 1.5 eV": 0.35}, "shares_at_the_fermi_level_percent": {"Y 4d": 24, "Ag 4d": 8, "Zn 3d": 1, "the rest": 68}, "states_at_the_fermi_level_per_eV_per_atom_of_its_element": {"Y 4d": 1.08, "Ag 4d": 0.044, "Zn 3d": 0.007}}, "structure": {"cell": {"a": 9.304, "c": 5.167}, "sites": [["Y", "2a", 0, 0, 0], ["Ag", "8i", 0.3481, 0, 0], ["Ag", "8j", 0.2845, 0.5, 0], ["Zn", "8f", 0.25, 0.25, 0.25]], "relaxed_in": "r²SCAN", "starting_structure": "a calculated one from the Open Quantum Materials Database"}, "ground_state": {"method": "r²SCAN", "program": "our DFT code", "energy_above_hull_meV_per_atom": 3, "magnetic_order": "none"}, "notes_on_the_results": {"notes": ["Within 1.5 eV of the Fermi level the density of states, per eV and atom and averaged over about 0.1 eV, is highest (0.41) at +0.90 eV. Within 1.5 eV of the Fermi level it is lowest (0.17) at the upper end of that range.", "The rest of the states lies in shells that aren't named, such as most elements' outer s, or in no orbital, as between the atoms. At the Fermi level it is so large that the named shells are a poor description. Most metals' empty p shells aren't projected on, so their neighbours' counts and shares take in part of that weight."]}, "run_times": {"this_property": ["Our DFT code, r²SCAN single point with density of states (13 atoms, 8×8×8 k-mesh, 15×15×15 k-mesh for the density of states): 43 s on 16 vCPUs (AMD EPYC)."]}}